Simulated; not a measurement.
{"formula": "InAl2N3", "space_group": "Cmc2_1", "property": "surface energy and band edges", "of": {"face": "(0 0 1)", "terminations": ["2 N, with N at 0.26 Å beneath it as cut", "InAl2, with N at 0.43 Å beneath it as cut"]}, "method": {"name": "r²SCAN on a slab", "program": "dft"}, "notes": ["The slab's two sides differ, so its energy and stress are their means, and any pair of numbers is in the order of the terminations.", "The slab is bare and stoichiometric. A learned potential (PET-OMat) chose its cut.", "The remaining notes are on the crystal's structure and ground state.", "The gap in r²SCAN is typically 20 to 30% too narrow, by our tests."], "caution": "Some of these results are doubtful; see the notes after them.", "values": {"mean_surface_energy_J_per_m2": null, "ionisation_energy_eV": null, "electron_affinity_eV": null}, "structure": {"cell": {"a": 9.76, "b": 5.612, "c": 5.199}, "sites": [["In", "4a", 0, 0.178, 0], ["Al", "8b", 0.1717, 0.3368, 0.4945], ["N", "4a", 0, 0.2014, 0.5799], ["N", "8b", 0.185, 0.3514, 0.13]], "relaxed_in": "r²SCAN", "starting_structure": "a calculated one from the Materials Project", "slab": {"atoms": 36, "thickness_A": 15.6, "surface_cell": {"a": 5.61, "b": 5.63, "gamma": 60.1}}}, "ground_state": {"method": "r²SCAN", "program": "dft", "energy_above_hull_meV_per_atom": 8, "magnetic_order": "none"}, "notes_on_the_results": {"notes": ["As cut, the slab has an electric field inside, from a polar cut or from charge that passes between its sides, and it wasn't relaxed. Another termination of this face needn't have one. Such a field tilts a slab's levels, and makes its energy depend on its thickness. So its figures are unreliable, and none is given as a value.", "The cut breaks 7.3 Al–N (1.90 Å) and 3.7 In–N (2.19 Å) bonds per nm², besides 3.7 In–N (3.02 Å) contacts, for the two new faces together."], "on_the_method": {"known_error": "None applies, since it gives no value."}}, "run_times": {"this_property": ["The learned potential PET-OMat, first guess at the structure, which DFT may not use (12 atoms): 10 s on 4 vCPUs (Intel Xeon).", "The learned potential PET-OMat, screening and relaxations of candidate slabs, 4 runs (at most 128 atoms): from 52 s (1 face) to 7.7 min (12 faces) on 16 vCPUs (AMD EPYC), summing to 11 min.", "r²SCAN relaxation in a fixed cell, 3 runs (cell with vacuum): from 40 s (36 atoms, 12 k-points, 4 steps) to 83 s (48 atoms, 8 k-points, 5 steps) on 4 vCPUs (Intel Xeon), summing to 3.3 min.", "r²SCAN relaxation in a fixed cell, 3 runs (cell with vacuum): from 21 s (60 atoms, 12 k-points, 4 steps) to 28 s (72 atoms, 8 k-points, 5 steps) on 16 vCPUs (AMD EPYC), summing to 74 s.", "r²SCAN single point, 11 runs: from 7 s (12 atoms, 80 k-points) to 68 s (48 atoms, 12 k-points, cell with vacuum) on 4 vCPUs, summing to 5.8 min.", "r²SCAN single point, 6 runs: from 13 s (12 atoms, 1,300 k-points) to 41 s (36 atoms, 100 k-points, cell with vacuum) on 16 vCPUs (AMD EPYC), summing to 2.5 min.", "r²SCAN single point with band energies, 3 runs (cell with vacuum): from 49 s to 51 s (both of those: 60 atoms, 16 k-points, bands at 28 k-points) on 16 vCPUs (AMD EPYC), summing to 2.5 min.", "r²SCAN single point with band energies, 2 runs (12 atoms, bands at 1 k-point): 6 s (60 k-points) and 7 s (64 k-points) on 4 vCPUs (AMD EPYC).", "HSE06 single point with band energies (12 atoms, 64 k-points, bands at 1 k-point): 13 s on 16 vCPUs (Intel Xeon).", "HSE06 single point, 3 runs (cell with vacuum): from 1.9 min (36 atoms, 9 k-points) to 6.7 min (48 atoms, 6 k-points) on 16 vCPUs (AMD EPYC), summing to 11 min.", "Together these used 8.3 vCPU-hours.", "These runs were for 4 cuts of its faces together."]}}